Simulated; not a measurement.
{"material": "amorphous In₇₂Mg₂₈ oxide", "nominal_atomic_percent": {"In": 30.51, "Mg": 11.86, "O": 57.63}, "how_its_cells_were_made": "The learned potential PET-MAD-S 1.6 cooled 6 melts of about 98 atoms (starting temperature 3200 to 3700 K) at 72 to 210 K/ps, with its pressure corrected to DFT's, to 45% of their starting temperature, and then to 300 K in a few ps. VASP, in r²SCAN+rVV10 without spin, then relaxed each glass's atoms and volume at 0 K. Springs kept the hot anions from pairing. So fast a quench leaves more disorder than a real glass has, and the composition may really crystallise or unmix.", "cell": "Number 2 of 6. One cell's values scatter about the glass's.", "atoms_in_the_cell": {"In": 30, "Mg": 12, "O": 57}, "structure": {"method": "A learned potential's quench, last relaxed in r²SCAN+rVV10 by our DFT code.", "cubic_cell_side_angstrom": 10.823, "positions_angstrom": {"In": [[3.26, 9.16, 4.76], [7.27, 9.43, 3.66], [6.76, 1.74, 4.24], [3.51, 7.2, 7.08], [1.96, 8.29, 1.32], [10.09, 6.49, 0.41], [5.23, 4.46, 7.77], [4.5, 6.43, 2.32], [1.28, 0.64, 6.11], [6.12, 6.48, 5.22], [8.45, 6.99, 8.04], [9.62, 9.87, 0.51], [0.84, 8.73, 8.52], [1.76, 0.49, 0.31], [2.08, 2.91, 8.76], [10.11, 1.09, 8.9], [1.44, 6.39, 3.88], [4.67, 1.45, 6.66], [3.32, 3.96, 5.05], [7.12, 1.69, 8.73], [9.88, 2.88, 0.96], [7.24, 7.6, 0.95], [10.51, 0.04, 3.32], [2.12, 5.76, 9.94], [10.74, 3.27, 4.89], [7.42, 4.47, 10.53], [3.13, 1.13, 3.6], [4.39, 2.36, 0.03], [1.84, 3.81, 1.64], [4.26, 10.12, 9.48]], "Mg": [[9.02, 10.7, 6.07], [7.4, 9.49, 9.3], [10.08, 4.16, 8.63], [9.36, 7.43, 3.35], [7.57, 4.6, 2.83], [4.78, 7.07, 10.12], [10.7, 8.37, 5.75], [0.27, 5.71, 6.56], [5.04, 10.14, 1.69], [7.92, 3.89, 6.27], [6.2, 9.58, 6.65], [7.46, 1.16, 1.05]], "O": [[5.87, 5.38, 3.42], [9.51, 9.44, 4.5], [6.08, 5.97, 0.26], [7.63, 7.56, 4.44], [4.04, 5.98, 8.7], [9.77, 4.22, 6.64], [0.68, 10.0, 1.61], [5.9, 3.31, 9.58], [7.03, 5.61, 7.04], [8.53, 6.03, 1.79], [7.94, 3.42, 4.38], [4.37, 10.36, 3.5], [8.71, 8.16, 10.25], [10.42, 6.67, 4.81], [5.73, 8.31, 2.2], [1.6, 10.46, 4.19], [7.73, 3.21, 1.36], [10.16, 1.27, 5.01], [8.91, 5.57, 9.5], [2.98, 8.63, 8.58], [5.68, 0.13, 8.08], [7.71, 8.81, 7.52], [1.95, 7.77, 5.82], [4.39, 5.5, 5.99], [1.42, 4.81, 5.29], [0.59, 2.1, 10.46], [0.1, 3.33, 2.75], [4.73, 2.3, 4.62], [7.04, 10.78, 5.36], [0.26, 10.28, 9.8], [1.98, 2.31, 4.84], [0.67, 1.98, 7.61], [1.14, 4.84, 8.36], [4.96, 8.24, 5.91], [6.77, 0.4, 2.66], [3.0, 3.87, 10.56], [5.78, 8.72, 10.03], [2.97, 4.9, 3.01], [2.98, 7.7, 3.19], [3.29, 9.83, 0.59], [0.39, 4.71, 0.33], [9.44, 0.91, 1.68], [3.33, 6.76, 0.59], [0.06, 9.96, 6.95], [0.34, 7.16, 2.18], [3.16, 1.16, 9.54], [0.91, 7.49, 10.27], [6.39, 2.79, 6.95], [2.87, 1.9, 1.66], [3.61, 3.14, 7.29], [3.3, 10.78, 6.3], [10.44, 7.3, 7.52], [8.59, 8.87, 2.03], [8.62, 1.04, 7.52], [8.89, 2.9, 9.66], [5.59, 0.76, 0.28], [8.16, 0.24, 10.17]]}}, "density": {"method": "The volume that VASP's r²SCAN+rVV10 gave after the learned potential's quench.", "known_error": "It was 4% from the measured density (root mean square) in 45 oxide glasses and dense films.", "g_per_cm3": 6.09}, "thermal_conductivity": {"method": "Calculated by the harmonic theory of Allen and Feldman, in r²SCAN+rVV10 without spin, by our plane-wave PAW DFT code. That relaxed the cell's atoms again at its volume, to 0.003 eV/Å, and found its force constants by perturbation theory, at 500 eV and Γ. They were interpolated to 4×4×4 wavevectors, with the long-ranged forces of the Born charges. A mode's diffusivity sums its couplings to the others by the heat flux, and we gave that sum's delta function a Gaussian's standard deviation of 1.1 meV, which is four spacings of the lower half of the modes. The modes have Bose–Einstein statistics, and the structure is frozen at every temperature. Anharmonicity, the long free paths of sound waves, any electrons' heat and a film's interfaces are left out.", "known_error": "It usually reads low, and it failed its check on films. For about 55 bulk oxide glasses at room temperature, it gave a median 0.8 of the measured value, and 0.65 to 1.1 for eight in ten. About a quarter of those were measured as diffusivities, which we multiplied by our own heat capacities. For 19 oxide and nitride films the median was 0.8 too, but that range was 0.5 to 1.6, and it predicted the changes between one laboratory's films no better than assuming none. In–Zn and In–Ga–Zn oxides read 0.45 to 0.75, and no oxide of Hf or Zr could be checked. Other temperatures are nearly unchecked, and the cold values can be much lower still, as Si₃N₄'s was at 100 K.", "at_300_k_w_per_m_k": 0.851, "along_x_y_and_z_at_300_k_w_per_m_k": [0.856, 0.879, 0.818], "by_temperature_w_per_m_k": {"100 K": 0.445, "150 K": 0.606, "200 K": 0.72, "250 K": 0.798, "300 K": 0.851, "400 K": 0.914, "500 K": 0.947, "600 K": 0.967}}, "dielectric_response": {"method": "Perturbation theory in r²SCAN+rVV10 by our DFT code, on a shifted 2×2×2 mesh, with the ions' part from the harmonic modes at Γ. One soft mode can dominate that part in a cell.", "known_error": "These weren't themselves checked against measurements. In 356 oxide cells both constants were a median 2% above those of a method in VASP, whose static constant erred by about 25% against measured oxides. That one was 1.6 to 1.8 times too high for five of nine films with much La or Zr, and only 0.4 to 0.6 of the four highest measured constants, those of Nb₂O₅, SrTa₂O₆, LaLuO₃ and a bismuth borate.", "electronic_dielectric_constant": 4.16, "static_dielectric_constant": 14.6, "mean_born_charges_e": {"In": 3.16, "Mg": 2.05, "O": -2.1}}, "notes_on_the_results": {"remarks": ["2 of the 6 melts showed Bragg peaks at first, and ended amorphous only when cooled again, faster."]}, "run_times": ["r²SCAN+rVV10 relaxation, perturbation theory with a field and Allen–Feldman sums in our DFT code (99 atoms): 675 s on 16 vCPUs (AMD EPYC)."]}